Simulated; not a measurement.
{"material": "amorphous Sb₁₂Te₇₈S₁₀", "family": "selector and phase-change alloys", "design": {"base": "Te", "second": "S", "second_percent": 10, "third": "Sb", "third_percent": 12, "fourth": null, "fourth_percent": 0}, "nominal_atomic_percent": {"S": 10.0, "Sb": 12.0, "Te": 78.0}, "method": "One cell of this glass. A learned potential (a NEP) made a melt of about 100 atoms at 1400 K. The DFT code then cooled it on r²SCAN+rVV10's own forces, from 1200 to 300 K at 14 K/ps under 0.3 GPa, at Γ, with large-core PAW datasets, a cutoff of 300 eV, a smearing of 0.15 eV, steps of 7 fs and a loose convergence of the electrons. It then relaxed the atoms and the volume at 0 K, with its usual datasets. One cell's values scatter about the glass's. The load was chosen to bring six trial glasses near their measured densities when a learned potential cooled them. So fast a quench leaves more disorder than a real glass has, and the composition may really crystallise or unmix. The DFT code calculated the cells in r²SCAN+rVV10 at Γ, without spin. A cell counts as relaxed if no force is over 0.15 eV/Å. A learned potential proposes how the ions follow a strain or a field, and directions in which it slides are pinned. That can leave one cell's modulus a fifth too high. The moduli are Voigt's averages, an upper bound. Neighbours are counted within 0.4 Å of the sum of their covalent radii but not across four-membered rings, and their means are over the atoms. The mean bond length averages each kind of bond's median. The formation energy is from the elements' crystals, in the same build and at the same cutoff but on their own k-meshes, with no correction. The electrons' responses are plain r²SCAN's. ε∞ and the Born charges are by perturbation theory, on a shifted 2×2×2 mesh. The spectrum is the DFT code's, of independent electrons on a 2×2×2 mesh, with the empty bands raised by HSE06's shift. Tauc's line is fitted where α is 100,000 to 400,000 per cm. The index is at 1550 nm, from that spectrum alone. The index leaves out the defects' absorption, below the Tauc gap or under 0.25 eV in r²SCAN. From that cut up to the foot of the range of Tauc's fit, or to 0.2 eV above the cut if that is higher, ε₂ is capped by a curve of Tauc's form, (1 − cut/E)², which is scaled to meet the spectrum there, so that ε₂ falls to zero with no step. That shape is a choice. The cut, and the share of ε₂ that the cap keeps, are the whole glass's. A nearly gapless cell's index can be a fifth from the others'. In plain r²SCAN this cell's gap is 0.75 eV at Γ, but 0.44 eV on the spectrum's mesh, so a gap at Γ overstates its band gap.", "check_against_measurements": "None of these values has been checked against measurements.", "atoms_in_the_cell": {"S": 10, "Sb": 12, "Te": 78}, "density_g_per_cm3": 5.385, "youngs_modulus_gpa": null, "mean_coordination": 2.22, "mean_bond_length_angstrom": 2.751, "formation_energy_ev_per_atom": 0.061, "static_dielectric_constant": 26.145, "refractive_index": 3.981, "tauc_gap_ev": 0.81, "bulk_modulus_gpa": null, "shear_modulus_gpa": null, "electronic_dielectric_constant": 14.411, "hse06_gap_between_levels_at_gamma_ev": 1.07, "failures": [], "structure_relaxed_by_dft": {"cubic_cell_side_angstrom": 15.353, "positions_angstrom": {"S": [[8.309, 2.4, 6.426], [8.16, 4.585, 9.212], [11.656, 0.215, 13.935], [6.208, 6.451, 11.8], [13.214, 5.368, 4.175], [2.445, 5.663, 9.162], [6.806, 3.087, 12.32], [4.959, 4.56, 14.924], [2.947, 14.511, 13.103], [3.412, 2.002, 10.878]], "Sb": [[7.088, 5.058, 13.76], [7.963, 11.774, 3.214], [7.681, 14.715, 15.318], [1.928, 1.286, 13.916], [8.243, 7.01, 9.429], [7.832, 12.203, 9.463], [5.145, 5.665, 1.778], [9.702, 0.433, 7.113], [5.957, 4.451, 10.403], [13.842, 0.747, 6.328], [4.758, 0.163, 11.816], [11.51, 10.458, 7.825]], "Te": [[4.187, 13.708, 2.289], [5.216, 0.489, 0.921], [4.054, 10.446, 4.209], [9.963, 7.418, 13.635], [7.486, 8.106, 4.174], [14.783, 11.918, 10.408], [0.273, 4.38, 14.928], [6.386, 1.182, 5.709], [6.739, 10.498, 6.888], [2.702, 2.073, 6.78], [12.198, 13.277, 7.75], [3.263, 9.758, 1.147], [2.387, 9.561, 9.999], [13.731, 2.498, 8.534], [8.918, 14.299, 2.461], [2.831, 7.241, 13.345], [2.703, 14.461, 5.767], [1.126, 1.601, 9.819], [14.123, 5.71, 11.129], [10.981, 1.635, 9.335], [10.075, 11.95, 5.122], [10.012, 10.497, 10.227], [8.395, 14.099, 11.573], [14.752, 13.537, 13.456], [8.095, 0.769, 9.723], [5.076, 1.375, 8.145], [12.08, 9.129, 13.258], [13.844, 7.247, 14.331], [13.932, 6.24, 6.334], [11.886, 0.904, 2.642], [9.804, 10.058, 1.196], [3.768, 7.718, 4.608], [11.568, 2.019, 5.142], [0.98, 11.638, 3.886], [0.849, 7.511, 8.763], [11.951, 7.06, 3.012], [6.647, 10.283, 11.152], [10.624, 4.601, 1.162], [11.775, 5.239, 7.829], [0.858, 13.629, 7.601], [13.62, 9.516, 9.507], [1.062, 4.744, 12.285], [13.98, 13.183, 3.847], [12.648, 13.641, 10.436], [13.981, 8.289, 1.544], [8.487, 5.546, 4.862], [15.02, 1.186, 12.2], [1.244, 0.214, 3.562], [1.057, 9.09, 12.438], [14.202, 11.367, 15.107], [1.029, 7.644, 4.514], [10.631, 13.277, 13.847], [12.514, 10.808, 4.282], [12.395, 3.8, 12.345], [0.258, 15.163, 0.323], [1.075, 5.987, 2.023], [0.152, 2.448, 4.786], [3.026, 4.158, 2.845], [7.056, 3.907, 2.93], [2.833, 4.944, 6.9], [5.765, 7.349, 8.037], [2.306, 12.328, 0.7], [4.257, 11.645, 11.677], [6.41, 12.194, 15.161], [0.719, 10.935, 6.558], [8.396, 10.618, 14.068], [4.801, 8.976, 14.324], [4.54, 13.609, 9.7], [9.994, 7.293, 7.109], [7.028, 13.015, 5.755], [8.739, 2.684, 0.212], [7.584, 8.209, 1.462], [5.745, 5.152, 6.368], [12.86, 3.025, 1.143], [3.866, 10.822, 7.027], [10.233, 5.428, 11.742], [11.852, 12.534, 0.86], [9.965, 1.76, 13.211]]}}, "notes_on_the_results": {"why_null": "Values of youngs_modulus_gpa, bulk_modulus_gpa and shear_modulus_gpa that aren't known to be sound are left out."}, "run_times": ["melt and quench on a learned NEP in LAMMPS, and an anneal on PET-MAD-S 1.6, of which only 4 hot melts are used here, 6 runs (100 atoms): 1,013 to 1,319 s each on 4 vCPUs (AMD EPYC).", "r²SCAN+rVV10 dynamics in the DFT code, for one of a quench's four stages, 16 runs (100 atoms): 251 to 453 s each on one H100.", "r²SCAN+rVV10 relaxation, 4 runs (100 atoms): 82 to 187 s each on 8 vCPUs (AMD EPYC).", "r²SCAN optical spectrum and HSE06 levels in the DFT code, 4 runs (100 atoms): 116 to 534 s each on 16 vCPUs (AMD EPYC, Intel Xeon).", "r²SCAN+rVV10 elastic constants in the DFT code, with the ions' moves proposed by the learned potential PET-MAD-S 1.6, 4 runs (100 atoms): 186 to 901 s each on 16 vCPUs (AMD EPYC, Intel Xeon).", "r²SCAN response to a field in the DFT code, 4 runs (100 atoms): 24 to 41 s each on one H100.", "r²SCAN+rVV10 force constants in the DFT code, along moves proposed by the learned potential PET-MAD-S 1.6, 4 runs (100 atoms): 125 to 175 s each on 16 vCPUs (AMD EPYC)."]}